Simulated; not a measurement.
{"formula": "Ca2ZnSbAs", "space_group": "P2_1/m", "property": "electric field gradients and quadrupole couplings", "method": {"name": "r²SCAN+rVV10", "program": "dft", "known_error": "In our tests on 74 crystals, 83 quadrupole couplings of various elements lay typically 10% from the measured ones, and within 25% four times in five, though small ones can be far off."}, "notes": ["The gradients are for atoms at rest. Vzz is the tensor's principal value of largest size. A coupling is the size of eQVzz/h, for the isotope's tabulated quadrupole moment Q (Stone, IAEA, INDC(NDS)-0833, 2021). A site's number counts its element's sites in the structure's order.", "Spin–orbit coupling is left out, which can move the gradients at and beside Sb. In our tests it moved some heavy elements' by next to nothing, and Bi's in Bi₂Se₃ by over half.", "The remaining notes are on the crystal's structure and ground state.", "Without spin–orbit coupling, a narrow gap in r²SCAN+rVV10 of a compound of Sb, Te, Hg or Tl can be too wide as well as too narrow."], "caution": "Some of these results are doubtful; see the notes after them.", "values": {"sites": {"Ca1": {"Vzz_1e21_V_per_m2": 3.33, "asymmetry": 0.16, "isotope": "43Ca", "quadrupole_coupling_size_MHz": 3.28, "highest_NQR_line_MHz": 0.702}, "Ca2": {"Vzz_1e21_V_per_m2": 1.9, "asymmetry": 0.22, "isotope": "43Ca", "quadrupole_coupling_size_MHz": 1.87, "highest_NQR_line_MHz": 0.399}, "Zn": {"Vzz_1e21_V_per_m2": 11.6, "asymmetry": 0.45, "isotope": "67Zn", "quadrupole_coupling_size_MHz": 34.1, "highest_NQR_line_MHz": 9.87}, "Sb": {"Vzz_1e21_V_per_m2": -4.58, "asymmetry": 0.99, "isotope": "121Sb", "quadrupole_coupling_size_MHz": 60.2, "highest_NQR_line_MHz": 15.9}, "As": {"Vzz_1e21_V_per_m2": 9.43, "asymmetry": 0.71, "Vzz_axis": "towards a neighbouring Zn", "isotope": "75As", "quadrupole_coupling_size_MHz": 70.9, "highest_NQR_line_MHz": 38.4}}}, "structure": {"cell": {"a": 7.446, "b": 4.3, "c": 8.848, "beta": 106.04}, "sites": [["Ca", "2e", 0.1772, 0.25, 0.3967], ["Ca", "2e", 0.2219, 0.25, 0.9696], ["Zn", "2e", 0.504, 0.25, 0.7301], ["Sb", "2e", 0.706, 0.25, 0.3043], ["As", "2e", 0.8295, 0.25, 0.8222]], "relaxed_in": "r²SCAN+rVV10", "starting_structure": "a calculated one from the Alexandria database"}, "ground_state": {"method": "r²SCAN+rVV10", "program": "dft", "energy_above_hull_meV_per_atom": 68, "magnetic_order": "none"}, "notes_on_the_results": {"notes": ["By Löwdin's projections, As's p orbital along the axis of Vzz holds 1.40 electrons, and the two across it 1.50 each on average. These counts move charge from anions to cations, so they compare only between sites with like neighbours, and to about 0.03 electron. In our tests an imbalance of under 0.2 electron followed the gradient poorly.", "Where the asymmetry is near 1, Vzz's sign and axis say little."]}, "run_times": {"this_property": ["r²SCAN+rVV10 single point with electric field gradients (10 atoms, 144 k-points): 9 s on 16 vCPUs (AMD EPYC).", "r²SCAN+rVV10 single point (10 atoms, 144 k-points): 11 s on 16 vCPUs (AMD EPYC).", "Together these used 5.3 vCPU-minutes."]}}